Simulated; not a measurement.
{"formula": "MgZnSn2As4", "space_group": "I-4", "property": "point defect", "of": {"defect": "Li on Zn's site"}, "method": {"name": "DD-RSH-CAM supercell at one k-point, with the atoms held where r²SCAN+rVV10 left them after a search in PBEsol, and corrected for its size", "program": "VASP 6.6.1, with our DFT code for the band gap and the permittivities, and pydefect 0.10.1 for the correction", "known_error": "Four deep acceptors' levels were 0.4 to 1.2 eV deeper than measured."}, "notes": ["Charges from +1 to −1 were calculated, in a supercell of 48 atoms whose images lie 11.1 Å apart. There, at one mean-value k-point, away from Γ, VASP relaxed six defect structures with PBEsol, and then, with r²SCAN+rVV10, the best at each charge that the defect held. A relaxation stops, often at its first step in the second functional, once it is predicted to gain under 4 meV more in the first or 8 meV in the second, and that gain is counted. One that runs out of steps may have up to 50 meV left. The size correction (after Kumagai and Oba) uses a static permittivity of 13.6 to 14.1 by axis.", "Only the nearest neighbours are listed, so longer bonds may be left out.", "A shallow level's depth isn't the hybrid's own, since the model takes its mass and permittivity from the study in r²SCAN."], "caution": "Some of these results are doubtful; see the notes after them.", "structure": {"cell": {"a": 5.942, "c": 11.848}, "sites": [["Mg", "2a", 0, 0, 0], ["Zn", "2c", 0, 0.5, 0.25], ["Sn", "2b", 0, 0, 0.5], ["Sn", "2d", 0, 0.5, 0.75], ["As", "8g", 0.2376, 0.2593, 0.1288]], "relaxed_in": "r²SCAN+rVV10", "starting_structure": "a calculated one from the Open Quantum Materials Database"}, "values": {"host_band_gap_eV": 1.11, "stable_charges": [0, -1], "transition_levels": [{"charges": "0/-1", "above_valence_band_eV": 0.02, "below_conduction_band_eV": 1.09, "kind": "shallow acceptor"}]}, "ground_state": {"method": "r²SCAN+rVV10", "program": "our DFT code", "energy_above_hull_meV_per_atom": 8, "magnetic_order": "none"}, "notes_on_the_results": {"notes": ["VASP then ran DD-RSH-CAM on two of the defect's structures and on the perfect cell, with the atoms held. Those are the states that were stable in r²SCAN or might become so, and the hybrid hasn't tested any other charge. The valence-band top is the perfect cell's highest level, moved by r²SCAN's step from its k-point to the true top, and the gap of 1.1 eV is DD-RSH-CAM's by our DFT code. These values leave out spin–orbit coupling, which narrows the ground state's gap by 0.08 eV. DD-RSH-CAM's share of exact exchange falls from 100% at short range to 9% at long range, which is the inverse of the crystal's electronic permittivity, and is half way between at 0.4 Å.", "As the Fermi level rises through the gap, the defect's charge goes from 0 to −1. (0/−1) is shallow: no deeper state of its hole was found, and a hydrogen-like model with a calculated band mass of 0.33 free-electron masses binds it by roughly 0.023 eV. No positive state was found to be stable in the gap.", "Counting from the valence-band top, the study from r²SCAN+rVV10's energies, in HSE06's gap of 1.0 eV, has (0/−1) shallow, about 0.023 eV from the valence-band top by a hydrogen-like model.", "At a charge of −1, it has 4 As at 2.47 Å, where Zn had 4 As at 2.47 Å.", "In DD-RSH-CAM some of the charge is in a band at a charge of 0, so that state is left out.", "These further numbers aren't settled. A state at a charge of 0 isn't counted, since some of the charge is in a band. If it is counted, then by DD-RSH-CAM's own states, at 0 and −1, (0/−1) lies 0.16 eV above the valence-band top. The energy of so spread a hole depends on the cell. At its one k-point, the perfect crystal's highest filled level lies 0.16 eV below the valence-band top, and the hole gains up to 0.15 eV by exchange with itself.", "The remaining notes are on the crystal's structure and ground state.", "At its size, the gap in r²SCAN+rVV10 is typically 20 to 40% too narrow, by our tests, and can be under half the real one."]}, "run_times": {"this_property": ["Our DFT code, r²SCAN DFPT permittivity and Born charges with their ground state (8 atoms, 200 k-points, further k-points of its own for the field's response): 70 s on 16 vCPUs (AMD EPYC).", "Our DFT code, RPA@r²SCAN dielectric matrix at one q-point with its ground state (8 atoms, 4 k-points, 873 empty bands, 150 eV screening cutoff): 25 s on 16 vCPUs (AMD EPYC).", "Our DFT code, DD-RSH-CAM single point (8 atoms, 75 k-points): 84 s on 16 vCPUs (AMD EPYC).", "Our DFT code, DD-RSH-CAM's screened stand-in single point with band energies (8 atoms, 75 k-points, bands at 1 k-point): 61 s on 16 vCPUs (AMD EPYC).", "Our DFT code, r²SCAN single point, 2 runs (8 atoms): 8 s (4×4×4 k-mesh) and 13 s (200 k-points) on 4 vCPUs.", "Our DFT code, r²SCAN single point with band energies, 3 runs (8 atoms): from 9 s (5×5×5 k-mesh, bands at 4 k-points) to 29 s (128 k-points, bands at 97 k-points) on 4 vCPUs (AMD EPYC), summing to 49 s.", "Our DFT code, HSE06 single point with band energies (8 atoms, 75 k-points, bands at 1 k-point): 51 s on 16 vCPUs (AMD EPYC).", "Our DFT code, r²SCAN DFPT Γ-point phonons, permittivity and Born charges with their ground state (8 atoms, 200 k-points, further k-points of its own for the field's response): 2.3 min on 16 vCPUs (AMD EPYC).", "pydefect, finite-size charge corrections, 6 runs: 2 s each on 4 vCPUs, summing to 12 s.", "Its runs, timed or not, include those on the perfect crystal, and the semilocal search for the defect's structures."]}}